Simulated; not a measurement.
{"material": "Sb(0001) on Nb₂O₅(110) (B-type pentoxide structure)", "family": "metal films on oxides and halides", "design": {"metal": "Sb(0001)", "substrate": "Nb2O5(110)"}, "interface": "Sb(0001) on Nb₂O₅(110) (B-type pentoxide structure)", "metal_structure": "α-arsenic", "model": "A clean film on a clean face, at 0 K. It is strained to a common cell with at least six of its atoms to a layer, and never to a smaller one or a multiple of that, even where the two lattices match, so it usually meets the face at many different sites. The work of adhesion is the work to part them, or twice the metal's surface energy if that is less. The contact angle follows from it by the Young–Dupré equation.", "method": "r²SCAN+rVV10 with PAW at 450 eV, in the DFT code. The learned potential PET-MAD searched for the face's reconstruction and the film's placing, and DFT relaxed the lowest that it found, with the ceramic's lower half held and the film's outer layers rigid. There is no dipole correction. Each material's crystal and surface energy, and an insulator's band edges, were calculated once beforehand, and aren't among this design's timed runs.", "check_against_measurements": {"summary": "The work of adhesion was compared with published wetting, mostly read at second hand (Harding 1970, Ogino 1973, Li 1992, Gladkikh 2015, and others). Nearly all is of liquid drops, whose works were divided by 0.78, the median ratio of the liquids' measured tensions to the calculated surface energies. On 46 pairs, changes were 0.73 J/m² off, against 0.84 for predicting none, but changes of substrate alone were no better than predicting none, and Fe, Co and Ni on silica came out about 1 J/m² too low. So the least change is supported only for a change of metal. A single contact angle, fitted to all pairs, does better, at 0.60. Pairs that reacted in the laboratory were left out, though some are allowed here, such as Ti on MgO. The angle was not scored, and the height and the barrier are unchecked. Three pairs that were found later, on Y₂O₃ and BaTiO₃, were missed by 0.4 to 0.6 J/m², and leave those figures nearly as they are. Only 16 of the listed crystals were compared, so the rest are unchecked, as are films of Sb, Bi and compounds.", "properties": {"work of adhesion": {"bar": "missed, with an error in a change of 0.73 J/m² where at most 0.45 was allowed, and 73% of signs right where 80% were needed", "least_change_taken_as_resolved": "0.8 J/m²"}}, "failed": {"a work of adhesion's change between two substrates": "an error in a change of 0.68 J/m², against a bar of 0.45 and 0.60 for predicting no change"}}, "warnings": ["There is no Hubbard U, and no spin unless the metal is a magnet, so electrons that pass to the oxide's cations are poorly described."], "work_of_adhesion_J_per_m2": 0.35, "work_to_part_J_per_m2": 0.35, "work_to_part_before_sides_relax_J_per_m2": 0.44, "work_to_part_by_PET_MAD_J_per_m2": 0.19, "given_back_as_sides_relax_J_per_m2": {"film": 0.03, "ceramic": 0.06}, "contact_angle_degrees": 80, "metal_surface_energy_J_per_m2": 0.3, "ceramic_surface_energy_mean_of_both_faces_J_per_m2": 1.24, "first_layer_above_highest_ceramic_atom_angstrom": 2.43, "first_layer_to_nearest_ceramic_atom": {"Sb–O": {"least_angstrom": 2.86, "mean_angstrom": 3.15, "film_atoms": 9, "film_atoms_near_the_least": 6, "near_means_within_angstrom": 0.35}, "Sb–Nb": {"least_angstrom": 3.15, "mean_angstrom": 3.66, "film_atoms": 9, "film_atoms_near_the_least": 4, "near_means_within_angstrom": 0.35}}, "in_the_top_angstrom_of_a_cell_of_the_bare_face": "2 O and 1 Nb", "area_angstrom2": 147.2, "film_principal_strains": [0.0269, -0.0183], "angle_as_laid_between_film_shortest_in_plane_bond_and_face_shortest_repeat_degrees": 30.4, "k_mesh": [4, 2, 1], "electron_barrier_with_HSE06_edges_eV": 1.46, "ceramic_HSE06_gap_on_its_mesh_eV": 4.18, "barrier_range_over_the_middle_atoms_eV": 0.71, "barrier_definition": "The bulk's HSE06 conduction edge, lined up on the electrostatic potential at the slab's middle atoms, less the slab's r²SCAN+rVV10 Fermi level. The range is the span of those atoms' line-ups. That span is between single sites of a thin, relaxed slab, and isn't the mean's error. In 173 test designs the innermost atoms alone moved the mean by at most about 0.25 eV.", "bulk_HSE06_and_r2SCAN_edges_seconds_on_16_CPUs": 34, "crystals": ["Nb₂O₅ is indexed in C2/c, with a = 12.775 Å, b = 4.868 Å, c = 5.549 Å, β = 105.1°, as DFT relaxed it. It started from the Crystallography Open Database's entry 1528678, which PET-MAD relaxed first.", "Sb is indexed in R-3m, with a = 4.328 Å, c = 11.344 Å, as DFT relaxed it. It started from the Crystallography Open Database's entry 9009655, which PET-MAD relaxed first."], "structure_relaxed_by_PET_MAD": {"cell_angstrom": [[3.889, 6.631, 0.0], [-18.306, 6.631, 0.0], [0.0, 0.0, 31.183]], "elements": ["O", "O", "O", "O", "Nb", "Nb", "Nb", "Nb", "O", "O", "O", "O", "O", "O", "O", "O", "O", "O", "O", "O", "Nb", "Nb", "Nb", "Nb", "O", "O", "O", "O", "O", "O", "O", "O", "Nb", "Nb", "Nb", "Nb", "O", "O", "O", "O", "O", "O", "O", "O", "O", "O", "O", "O", "Nb", "Nb", "Nb", "Nb", "O", "O", "O", "O", "O", "O", "O", "O", "Nb", "Nb", "Nb", "Nb", "O", "O", "O", "O", "O", "O", "O", "O", "O", "O", "O", "O", "Nb", "Nb", "Nb", "Nb", "O", "O", "O", "O", "O", "O", "O", "O", "Nb", "Nb", "Nb", "Nb", "O", "O", "O", "O", "O", "O", "O", "O", "O", "O", "O", "O", "Nb", "Nb", "Nb", "Nb", "O", "O", "O", "O", "Sb", "Sb", "Sb", "Sb", "Sb", "Sb", "Sb", "Sb", "Sb", "Sb", "Sb", "Sb", "Sb", "Sb", "Sb", "Sb", "Sb", "Sb", "Sb", "Sb", "Sb", "Sb", "Sb", "Sb", "Sb", "Sb", "Sb", "Sb", "Sb", "Sb", "Sb", "Sb", "Sb", "Sb", "Sb", "Sb", "Sb", "Sb", "Sb", "Sb", "Sb", "Sb", "Sb", "Sb", "Sb", "Sb", "Sb", "Sb", "Sb", "Sb", "Sb", "Sb", "Sb", "Sb"], "positions_angstrom": [[-13.106, 11.22, 5.5], [-11.446, 4.59, 5.5], [-0.349, 4.59, 5.5], [-5.897, 4.59, 5.5], [-12.56, 9.451, 6.123], [-7.011, 9.451, 6.123], [0.198, 2.82, 6.123], [-5.351, 2.82, 6.123], [-12.519, 7.611, 5.635], [-6.97, 7.611, 5.635], [0.238, 0.98, 5.635], [-1.422, 7.611, 5.635], [-10.056, 7.196, 6.574], [-4.508, 7.196, 6.574], [-15.605, 7.196, 6.574], [1.041, 7.196, 6.574], [-10.88, 9.686, 6.653], [-5.332, 9.686, 6.653], [-16.429, 9.686, 6.653], [-3.672, 3.055, 6.653], [-13.414, 12.704, 6.728], [-11.754, 6.073, 6.728], [-0.657, 6.073, 6.728], [-6.205, 6.073, 6.728], [-8.193, 9.323, 7.504], [-6.533, 2.692, 7.504], [-13.742, 9.323, 7.504], [-0.984, 2.692, 7.504], [-13.21, 5.454, 7.614], [-7.662, 5.454, 7.614], [-14.87, 12.084, 7.614], [-2.113, 5.454, 7.614], [-9.83, 8.409, 7.975], [-4.281, 8.409, 7.975], [-15.379, 8.409, 7.975], [-2.621, 1.779, 7.975], [-12.161, 11.765, 8.11], [-10.501, 5.135, 8.11], [0.596, 5.135, 8.11], [-4.952, 5.135, 8.11], [-11.695, 7.551, 8.455], [-6.147, 7.551, 8.455], [-17.244, 7.551, 8.455], [-0.598, 7.551, 8.455], [-8.897, 7.197, 9.093], [-3.348, 7.197, 9.093], [-14.446, 7.197, 9.093], [2.2, 7.197, 9.093], [-10.724, 11.721, 9.238], [-9.064, 5.09, 9.238], [2.033, 5.09, 9.238], [-3.516, 5.09, 9.238], [-10.256, 9.866, 9.247], [-8.596, 3.235, 9.247], [-15.805, 9.866, 9.247], [-3.047, 3.235, 9.247], [-13.008, 9.519, 10.254], [-7.383, 9.526, 10.297], [-0.22, 2.868, 10.3], [-5.787, 2.871, 10.279], [-12.598, 7.731, 10.199], [-7.034, 7.727, 10.213], [0.168, 1.071, 10.209], [-1.493, 7.712, 10.211], [-12.726, 5.544, 10.261], [-7.193, 5.554, 10.273], [-14.41, 12.172, 10.267], [-1.64, 5.541, 10.271], [-11.603, 11.814, 10.972], [-9.935, 5.258, 10.971], [1.151, 5.215, 10.975], [-4.392, 5.216, 10.973], [-11.116, 7.693, 11.303], [-5.556, 7.644, 11.321], [-16.654, 7.622, 11.286], [-0.018, 7.646, 11.32], [-13.505, 11.032, 11.468], [-11.782, 4.449, 11.458], [-0.709, 4.416, 11.458], [-6.25, 4.434, 11.455], [-8.38, 7.371, 11.79], [-2.831, 7.308, 11.808], [-13.918, 7.312, 11.762], [-1.174, 0.671, 11.812], [-9.488, 10.084, 11.97], [-7.859, 3.505, 12.057], [-15.095, 10.108, 12.069], [-2.318, 3.479, 12.029], [-9.888, 6.787, 12.625], [-4.342, 6.755, 12.653], [-15.416, 6.694, 12.598], [1.204, 6.728, 12.644], [-12.407, 9.745, 12.813], [-6.764, 9.824, 12.916], [0.39, 3.112, 12.897], [-5.165, 3.12, 12.822], [-13.245, 12.225, 12.859], [-11.59, 5.648, 12.855], [-0.495, 5.598, 12.867], [-6.036, 5.615, 12.868], [-10.707, 11.852, 13.764], [-9.087, 5.358, 13.75], [1.964, 5.228, 13.834], [-3.58, 5.224, 13.836], [-10.727, 9.998, 13.31], [-9.001, 3.442, 13.477], [-16.269, 9.972, 13.475], [-3.517, 3.359, 13.402], [-10.201, 8.214, 13.948], [-4.576, 8.186, 13.943], [-15.682, 8.083, 13.876], [-2.937, 1.528, 13.94], [-12.134, 11.012, 16.413], [-8.442, 13.269, 16.32], [-15.843, 13.359, 16.457], [-12.103, 15.728, 16.526], [-19.377, 15.57, 16.499], [-15.675, 17.717, 16.466], [-23.102, 17.513, 16.556], [-23.285, 13.246, 16.476], [-26.798, 15.492, 16.454], [-9.538, 15.501, 17.902], [-9.666, 11.103, 17.934], [-17.108, 11.236, 18.065], [-13.303, 13.337, 17.848], [-20.75, 13.309, 17.902], [-16.922, 15.566, 18.032], [-24.391, 15.419, 18.086], [-20.599, 17.68, 18.026], [-24.275, 19.894, 17.824], [-10.802, 13.364, 20.391], [-10.928, 8.944, 20.391], [-14.438, 15.574, 20.391], [-14.564, 11.154, 20.391], [-18.074, 17.784, 20.391], [-18.2, 13.364, 20.391], [-21.71, 19.995, 20.391], [-21.836, 15.574, 20.391], [-25.472, 17.784, 20.391], [-12.098, 11.154, 21.901], [-8.336, 13.364, 21.901], [-15.734, 13.364, 21.901], [-11.972, 15.574, 21.901], [-19.37, 15.574, 21.901], [-15.608, 17.784, 21.901], [-23.006, 17.784, 21.901], [-23.132, 13.364, 21.901], [-26.768, 15.574, 21.901], [-9.506, 15.574, 24.172], [-9.632, 11.154, 24.172], [-17.03, 11.154, 24.172], [-13.268, 13.364, 24.172], [-20.666, 13.364, 24.172], [-16.904, 15.574, 24.172], [-24.302, 15.574, 24.172], [-20.54, 17.784, 24.172], [-24.176, 19.995, 24.172], [-10.802, 13.364, 25.683], [-10.928, 8.944, 25.683], [-14.438, 15.574, 25.683], [-14.564, 11.154, 25.683], [-18.074, 17.784, 25.683], [-18.2, 13.364, 25.683], [-21.71, 19.995, 25.683], [-21.836, 15.574, 25.683], [-25.472, 17.784, 25.683]]}, "structure_relaxed_by_DFT": {"cell_angstrom": [[3.889, 6.631, 0.0], [-18.306, 6.631, 0.0], [0.0, 0.0, 31.183]], "elements": ["O", "O", "O", "O", "Nb", "Nb", "Nb", "Nb", "O", "O", "O", "O", "O", "O", "O", "O", "O", "O", "O", "O", "Nb", "Nb", "Nb", "Nb", "O", "O", "O", "O", "O", "O", "O", "O", "Nb", "Nb", "Nb", "Nb", "O", "O", "O", "O", "O", "O", "O", "O", "O", "O", "O", "O", "Nb", "Nb", "Nb", "Nb", "O", "O", "O", "O", "O", "O", "O", "O", "Nb", "Nb", "Nb", "Nb", "O", "O", "O", "O", "O", "O", "O", "O", "O", "O", "O", "O", "Nb", "Nb", "Nb", "Nb", "O", "O", "O", "O", "O", "O", "O", "O", "Nb", "Nb", "Nb", "Nb", "O", "O", "O", "O", "O", "O", "O", "O", "O", "O", "O", "O", "Nb", "Nb", "Nb", "Nb", "O", "O", "O", "O", "Sb", "Sb", "Sb", "Sb", "Sb", "Sb", "Sb", "Sb", "Sb", "Sb", "Sb", "Sb", "Sb", "Sb", "Sb", "Sb", "Sb", "Sb", "Sb", "Sb", "Sb", "Sb", "Sb", "Sb", "Sb", "Sb", "Sb", "Sb", "Sb", "Sb", "Sb", "Sb", "Sb", "Sb", "Sb", "Sb", "Sb", "Sb", "Sb", "Sb", "Sb", "Sb", "Sb", "Sb", "Sb", "Sb", "Sb", "Sb", "Sb", "Sb", "Sb", "Sb", "Sb", "Sb"], "positions_angstrom": [[-13.106, 11.22, 5.5], [-11.446, 4.59, 5.5], [-0.349, 4.59, 5.5], [-5.897, 4.59, 5.5], [-12.56, 9.451, 6.123], [-7.011, 9.451, 6.123], [0.198, 2.82, 6.123], [-5.351, 2.82, 6.123], [-12.519, 7.611, 5.635], [-6.97, 7.611, 5.635], [0.238, 0.98, 5.635], [-1.422, 7.611, 5.635], [-10.056, 7.196, 6.574], [-4.508, 7.196, 6.574], [-15.605, 7.196, 6.574], [1.041, 7.196, 6.574], [-10.88, 9.686, 6.653], [-5.332, 9.686, 6.653], [-16.429, 9.686, 6.653], [-3.672, 3.055, 6.653], [-13.414, 12.704, 6.728], [-11.754, 6.073, 6.728], [-0.657, 6.073, 6.728], [-6.205, 6.073, 6.728], [-8.193, 9.323, 7.504], [-6.533, 2.692, 7.504], [-13.742, 9.323, 7.504], [-0.984, 2.692, 7.504], [-13.21, 5.454, 7.614], [-7.662, 5.454, 7.614], [-14.87, 12.084, 7.614], [-2.113, 5.454, 7.614], [-9.83, 8.409, 7.975], [-4.281, 8.409, 7.975], [-15.379, 8.409, 7.975], [-2.621, 1.779, 7.975], [-12.161, 11.765, 8.11], [-10.501, 5.135, 8.11], [0.596, 5.135, 8.11], [-4.952, 5.135, 8.11], [-11.695, 7.551, 8.455], [-6.147, 7.551, 8.455], [-17.244, 7.551, 8.455], [-0.598, 7.551, 8.455], [-8.897, 7.197, 9.093], [-3.348, 7.197, 9.093], [-14.446, 7.197, 9.093], [2.2, 7.197, 9.093], [-10.724, 11.721, 9.238], [-9.064, 5.09, 9.238], [2.033, 5.09, 9.238], [-3.516, 5.09, 9.238], [-10.256, 9.866, 9.247], [-8.596, 3.235, 9.247], [-15.805, 9.866, 9.247], [-3.047, 3.235, 9.247], [-12.983, 9.537, 10.232], [-7.386, 9.538, 10.271], [-0.217, 2.889, 10.272], [-5.767, 2.888, 10.255], [-12.61, 7.734, 10.191], [-7.049, 7.73, 10.206], [0.156, 1.082, 10.202], [-1.503, 7.716, 10.201], [-12.735, 5.538, 10.252], [-7.198, 5.554, 10.257], [-14.413, 12.172, 10.25], [-1.647, 5.537, 10.26], [-11.603, 11.838, 10.947], [-9.941, 5.252, 10.951], [1.148, 5.215, 10.954], [-4.392, 5.228, 10.952], [-11.123, 7.668, 11.272], [-5.568, 7.637, 11.298], [-16.668, 7.618, 11.263], [-0.026, 7.63, 11.291], [-13.504, 11.036, 11.452], [-11.799, 4.436, 11.458], [-0.724, 4.408, 11.459], [-6.258, 4.429, 11.445], [-8.387, 7.385, 11.758], [-2.836, 7.328, 11.777], [-13.918, 7.336, 11.733], [-1.178, 0.686, 11.773], [-9.491, 10.097, 12.017], [-7.843, 3.507, 12.049], [-15.07, 10.112, 12.064], [-2.314, 3.493, 12.061], [-9.891, 6.784, 12.608], [-4.338, 6.755, 12.636], [-15.407, 6.696, 12.588], [1.21, 6.722, 12.627], [-12.37, 9.767, 12.794], [-6.778, 9.824, 12.902], [0.385, 3.122, 12.878], [-5.147, 3.135, 12.809], [-13.246, 12.229, 12.846], [-11.601, 5.646, 12.847], [-0.502, 5.607, 12.858], [-6.044, 5.618, 12.853], [-10.707, 11.903, 13.742], [-9.1, 5.368, 13.711], [1.963, 5.243, 13.796], [-3.598, 5.258, 13.816], [-10.726, 10.012, 13.378], [-9.014, 3.443, 13.466], [-16.274, 9.976, 13.463], [-3.524, 3.371, 13.444], [-10.229, 8.186, 13.928], [-4.594, 8.188, 13.908], [-15.71, 8.084, 13.833], [-2.949, 1.51, 13.905], [-12.148, 10.981, 16.327], [-8.474, 13.272, 16.185], [-15.813, 13.383, 16.352], [-12.075, 15.742, 16.486], [-19.367, 15.597, 16.382], [-15.658, 17.718, 16.329], [-23.076, 17.522, 16.487], [-23.309, 13.249, 16.378], [-26.766, 15.501, 16.335], [-9.519, 15.477, 17.849], [-9.663, 11.091, 17.824], [-17.115, 11.277, 17.968], [-13.301, 13.332, 17.782], [-20.755, 13.298, 17.775], [-16.907, 15.579, 17.928], [-24.392, 15.418, 18.007], [-20.57, 17.683, 17.961], [-24.294, 19.911, 17.71], [-10.797, 13.38, 20.229], [-10.924, 8.96, 20.229], [-14.433, 15.591, 20.229], [-14.56, 11.17, 20.229], [-18.069, 17.801, 20.229], [-18.196, 13.38, 20.229], [-21.705, 20.011, 20.229], [-21.832, 15.591, 20.229], [-25.467, 17.801, 20.229], [-12.094, 11.17, 21.74], [-8.331, 13.38, 21.74], [-15.73, 13.38, 21.74], [-11.967, 15.591, 21.74], [-19.366, 15.591, 21.74], [-15.603, 17.801, 21.74], [-23.001, 17.801, 21.74], [-23.128, 13.38, 21.74], [-26.764, 15.591, 21.74], [-9.501, 15.591, 24.011], [-9.628, 11.17, 24.011], [-17.026, 11.17, 24.011], [-13.264, 13.38, 24.011], [-20.662, 13.38, 24.011], [-16.899, 15.591, 24.011], [-24.298, 15.591, 24.011], [-20.535, 17.801, 24.011], [-24.171, 20.011, 24.011], [-10.797, 13.38, 25.521], [-10.924, 8.96, 25.521], [-14.433, 15.591, 25.521], [-14.56, 11.17, 25.521], [-18.069, 17.801, 25.521], [-18.196, 13.38, 25.521], [-21.705, 20.011, 25.521], [-21.832, 15.591, 25.521], [-25.467, 17.801, 25.521]]}, "run_times": ["search of a film's placings with PET-MAD (166 atoms): 105 s on 16 vCPUs (Intel Xeon).", "r²SCAN+rVV10 relaxation of a slab, 5 runs (54 to 166 atoms): 92 to 739 s each on 16 vCPUs (AMD EPYC, Intel Xeon).", "r²SCAN+rVV10 levels of a slab (166 atoms): 151 s on 16 vCPUs (AMD EPYC)."]}